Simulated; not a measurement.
{"formula": "Ba4PbBr10", "space_group": "Immm", "property": "refractive index and optical absorption", "method": {"name": "r²SCAN+rVV10 by independent particles, moved to HSE06's gap, without excitons, local fields, phonons or spin–orbit coupling", "program": "dft", "known_error": "In our tests on 54 crystals with direct gaps over 1.2 eV, it missed the refractive index measured below the gap by 3% on average, while Abbe numbers were about a quarter too high, and absorption near the edge was often only half the measured."}, "notes": ["If p, d or f levels of Pb form a band edge, spin–orbit coupling mixes them, which can brighten a weak or forbidden transition, though not one that parity forbids, and can shrink the spread between polarisations.", "The onsets share the error of HSE06's gap. In our tests on ten halides of Tl or Pb, HSE06 without spin–orbit coupling missed the measured gap by 0.3 eV on average, either way.", "In our tests on five halides of Tl or Pb, HSE06's gap with the coupling was 0.4 to 1.0 eV narrower than the measured one.", "Coordinates of k are in the reciprocal axes of the conventional cell.", "The remaining notes are on the crystal's structure and ground state.", "Without spin–orbit coupling, the gap in r²SCAN+rVV10 of a halide of Tl or Pb is typically about 10% too narrow.", "With spin–orbit coupling a gap in r²SCAN+rVV10 is usually too narrow, so it needn't be nearer the real one than the gap without."], "caution": "Some of these results are doubtful; see the notes after them.", "values": {"refractive_index_at_long_wavelengths": 1.89, "electronic_permittivity": 3.57, "refractive_index_at_589_nm": 1.94, "birefringence_at_long_wavelengths": 0.001, "birefringence_at_589_nm": 0.0, "abbe_number": 24, "onset_of_direct_absorption_at_1_per_μm_eV": 4.7, "onset_above_band_gap_eV": 0.12, "onset_of_direct_absorption_at_10_per_μm_eV": 4.91, "direct_absorption_at_589_nm_per_μm": 0, "efficiency_of_an_ideal_solar_cell_0.5_μm_thick_by_direct_absorption_percent": 0.0}, "structure": {"cell": {"a": 5.379, "b": 7.602, "c": 26.76}, "sites": [["Ba", "4i", 0, 0, 0.1985], ["Ba", "4i", 0, 0, 0.4024], ["Pb", "2a", 0, 0, 0], ["Br", "4h", 0, 0.2639, 0.5], ["Br", "8l", 0, 0.2457, 0.096], ["Br", "8l", 0, 0.2483, 0.3008]], "relaxed_in": "r²SCAN+rVV10", "starting_structure": "a calculated one, made by putting other elements into a structure from the Materials Project or the Crystallography Open Database and relaxing it with the learned potential PET-OMat"}, "ground_state": {"method": "r²SCAN+rVV10", "program": "dft", "energy_above_hull_meV_per_atom": 32, "magnetic_order": "none"}, "notes_on_the_results": {"notes": ["Every transition is moved up by 0.57 eV, which makes the least direct gap 4.70 eV, as in HSE06. The band gap in HSE06 is 4.58 eV, and without phonons nothing is absorbed between the two.", "The transition across r²SCAN+rVV10's least direct gap, at the zone-boundary point k = (0, 0.5, 0.5), is weak: its Kane energy 2|p|²/m is 0.98 eV, as a mean over polarisations (0.00 along a, 2.4 along b and 0.54 along c). The first transition at that point whose mean Kane energy is 1 eV or more lies 0.17 eV higher.", "Some polarisation reaches 1 per μm at 4.70 eV, and at 4.78 eV all of them do, a spread of 0.08 eV. By axis, it is first reached at 4.71 eV along a, 4.70 eV along b and 4.78 eV along c.", "Up to 12 eV, the mean ε₂, smoothed by 0.1 eV, has peaks of 4.7 at 5.4 eV, 3.8 at 6.6 eV and 5.6 at 7.7 eV.", "Spin–orbit coupling, which is left out, narrows the least direct gap by 0.78 eV, and may move the onsets by as much."]}, "run_times": {"this_property": ["HSE06 single point with band energies (15 atoms, 15 k-points, bands at 7 k-points): 32 s on 16 vCPUs (Intel Xeon).", "r²SCAN+rVV10 single point with independent-particle optics (15 atoms, 36 k-points, 18-point k-mesh for the optics, 175 bands, k·p interpolation between the k-points): 1.8 min on 4 vCPUs (Intel Xeon).", "r²SCAN+rVV10 single point with independent-particle optics (15 atoms, 36 k-points, 1 k-point for the optics, 63 empty bands): 55 s on 4 vCPUs (Intel Xeon).", "Together these used 19 vCPU-minutes."]}}